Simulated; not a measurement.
{"formula": "Fe5Ge2", "space_group": "P6_3cm", "property": "Bader charges", "method": {"name": "r²SCAN, with Bader's analysis of the density", "program": "our DFT code", "known_error": "In our tests on over 100 crystals, our DFT code's and VASP's mean charges of an element differed by 0.01 e in the median, and by about 0.3 e at most, in perchlorates, where our DFT code's match a calculation with all the electrons."}, "notes": ["Sites are numbered by element in the order of the structure's list, and are given only where an element's atoms differ by 0.05 e or more.", "A Bader charge is not an oxidation state: in a salt it's usually smaller, and in an alloy it also counts how the atoms share the space.", "Our own script averages the atoms' charges, and gives any maximum of the density on a bond between two like atoms of a non-metal or metalloid to those atoms.", "Electrons between the atoms, as in an electride, count as an atom's unless the density has a maximum there.", "The remaining notes are on the crystal's structure and ground state.", "r²SCAN puts the magnetic metals Cr, Fe and Co too low in energy beside many of their compounds, so one that has been made can seem unstable, most of all where that element is among its competing phases.", "r²SCAN can give a metal moments that are too large, or that the real one lacks, and can choose the wrong order."], "caution": "The crystal's structure or ground state is in some doubt; see the notes after the results.", "structure": {"cell": {"a": 6.948, "c": 12.737}, "sites": [["Fe", "2a", 0, 0, 0], ["Fe", "4b", "1/3", "2/3", 0.178], ["Fe", "6c", 0.3046, 0, 0.3834], ["Fe", "6c", 0.2937, 0, 0.1726], ["Fe", "6c", 0.3545, 0, 0.9791], ["Fe", "6c", 0.3619, 0, 0.7806], ["Ge", "2a", 0, 0, 0.2903], ["Ge", "4b", "1/3", "2/3", 0.3733], ["Ge", "6c", 0.3399, 0, 0.5817]], "relaxed_in": "r²SCAN", "starting_structure": "a guess, made by putting other elements into another crystal's structure, and relaxing or resizing it with learned potentials"}, "values": {"mean_charges_e": {"Fe": 0.18, "Ge": -0.46}, "charges_of_unlike_sites_e": {"Fe1": 0.22, "Fe2": 0.18, "Fe3": 0.14, "Fe4": 0.14, "Fe5": 0.25, "Fe6": 0.2, "Ge1": -0.49, "Ge2": -0.42, "Ge3": -0.47}, "mean_basin_volumes_Å3": {"Fe": 11.5, "Ge": 15.7}}, "ground_state": {"method": "r²SCAN", "program": "our DFT code", "energy_above_hull_meV_per_atom": 76, "magnetic_order": "ferromagnetic"}, "notes_on_the_results": {"notes": ["The remaining notes are on the crystal's structure and ground state.", "The crystal's relaxation moved far from the starting structure."]}, "run_times": {"this_property": ["Our DFT code, r²SCAN single point with Bader charges (42 atoms, 196 k-points, spin-polarised): 7.0 min on 16 vCPUs (Intel Xeon)."]}}